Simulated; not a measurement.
{"formula": "Sr2NbMoO6", "space_group": "P2_1/c", "property": "a calculation that gave no result", "of": {"calculation": "magnetocrystalline anisotropy", "settings": {"functional": "r2SCAN", "self-consistent": false}}, "method": {"name": "magnetocrystalline anisotropy, for the crystal as relaxed in r²SCAN+U (U = 2.7 eV on Mo)", "program": "dft"}, "notes": ["The remaining notes are on the crystal's structure and ground state.", "The gap in r²SCAN+U may be too narrow, but a U on Mo or W can also open a gap in a crystal that is really a metal.", "r²SCAN+U can choose the wrong magnetic order, or give one to a crystal that really has none."], "caution": "The crystal's structure or ground state is in some doubt; see the notes after the results.", "structure": {"cell": {"a": 5.701, "b": 5.706, "c": 9.868, "beta": 125.21}, "sites": [["Sr", "4e", 0.2468, 0.0238, 0.7503], ["Nb", "2a", 0, 0, 0], ["Mo", "2d", 0.5, 0, 0.5], ["O", "4e", 0.1796, 0.2255, 0.469], ["O", "4e", 0.244, 0.7117, 0.4704], ["O", "4e", 0.3009, 0.0109, 0.2428]], "relaxed_in": "r²SCAN+U (U = 2.7 eV on Mo)", "starting_structure": "a calculated one from the Alexandria database"}, "ground_state": {"method": "r²SCAN+U", "program": "dft", "energy_above_hull_meV_per_atom": 0, "magnetic_order": "antiferromagnetic"}, "notes_on_the_results": {"notes": ["The anisotropy is not settled, since second variation couldn't be solved, and self-consistent runs alone aren't made for an order of so low a symmetry. The finest k-mesh has 60 points, with a smearing of 0.05 eV.", "The remaining notes are on the crystal's structure and ground state.", "The lowest calculated mixture of competing phases rests on the fitted energy of Mo, with which that metal's compounds are usually off by 0.1 eV for each of its atoms, and seldom by over 0.3. Alloys and other metal-rich compounds of Mo are left out in r²SCAN+U, and one of them might lower the mixture."]}, "run_times": {"this_calculation": ["r²SCAN single point with force-theorem magnetic anisotropy, stopped by an error (20 atoms, 36 k-points, spin-polarised): 33 s on 16 vCPUs (AMD EPYC).", "r²SCAN single point, 2 runs (20 atoms, spin-polarised): 18 s (36 k-points) and 21 s (60 k-points) on 16 vCPUs (AMD EPYC).", "pymatgen, Ewald sums of magnetic dipoles: 1 s on 4 vCPUs (Intel Xeon).", "Together these used 19 vCPU-minutes."]}}